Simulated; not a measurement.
{"formula": "Yb4MgPd", "space_group": "F-43m", "property": "Bader charges", "method": {"name": "r²SCAN, with Bader's analysis of the density", "program": "our DFT code", "known_error": "In our tests on over 100 crystals, our DFT code's and VASP's mean charges of an element differed by 0.01 e in the median, and by about 0.3 e at most, in perchlorates, where our DFT code's match a calculation with all the electrons."}, "notes": ["Sites are numbered by element in the order of the structure's list, and are given only where an element's atoms differ by 0.05 e or more.", "A Bader charge is not an oxidation state: in a salt it's usually smaller, and in an alloy it also counts how the atoms share the space.", "Our own script averages the atoms' charges, and gives any maximum of the density on a bond between two like atoms of a non-metal or metalloid to those atoms.", "Electrons between the atoms, as in an electride, count as an atom's unless the density has a maximum there.", "The values leave out spin–orbit coupling.", "The remaining notes are on the crystal's structure and ground state.", "r²SCAN binds trivalent Yb too weakly, by about 0.6 eV for each Yb atom beyond its usual error, and divalent YbCl₂ by 0.4, in our tests against measurement. It also puts Yb's filled 4f levels too high, which narrows the gap of a compound of divalent Yb or closes it."], "caution": "The crystal's structure or ground state is in some doubt; see the notes after the results.", "values": {"mean_charges_e": {"Yb": 0.8, "Mg": -0.94, "Pd": -2.24}, "charges_of_unlike_sites_e": {"Yb1": 1.06, "Yb2": 0.58, "Yb3": 0.84}, "mean_basin_volumes_Å3": {"Yb": 25.3, "Mg": 34.1, "Pd": 36.2}}, "structure": {"cell": {"a": 13.999}, "sites": [["Yb", "16e", 0.0967, 0.0967, 0.0967], ["Yb", "24f", 0.3088, 0, 0], ["Yb", "24g", 0.5574, 0.25, 0.25], ["Mg", "16e", 0.329, 0.329, 0.329], ["Pd", "16e", 0.8906, 0.8906, 0.8906]], "relaxed_in": "r²SCAN", "starting_structure": "a calculated one from the Materials Project"}, "ground_state": {"method": "r²SCAN", "program": "our DFT code", "energy_above_hull_meV_per_atom": 0, "magnetic_order": "none"}, "notes_on_the_results": {"notes": ["The remaining notes are on the crystal's structure and ground state.", "Spin–orbit coupling takes the ground state's density of states at the Fermi level from 1.07 to 2.75 per eV per atom. So large a change may come from a sharp peak, and is then unreliable."]}, "run_times": {"this_property": ["Our DFT code, r²SCAN single point with Bader charges (24 atoms, 5×5×5 k-mesh): 5.7 min on 4 vCPUs (Intel Xeon)."]}}